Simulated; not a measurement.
{"formula": "MgZr4Rh5", "space_group": "P4/mmm", "property": "optical response and colour of a metal", "method": {"name": "r²SCAN", "program": "dft", "known_error": "In our tests on 21 metals, its reflectance near 633 nm missed the measured one by 4 percentage points in the median, but by 19 to 28 in copper, TiN and AuAl₂, and in an earlier test by 38 in VN."}, "notes": ["The spectrum is that of independent particles, without local fields or spin–orbit coupling. The free electrons' damping isn't calculated, but taken as 0.1 eV. The transitions between bands are smeared by 0.1 eV, and their lifetimes, which would smooth peaks and dips, are left out.", "A reflectance is a flat surface's at normal incidence, and the colour is that of its mirror reflection in daylight. They and ε are means over polarisations. The film is free-standing and has that mean ε, and the sunlight is AM1.5G. The sphere is far smaller than the wavelength, and a value for a range is a mean over photon energy. The dip is the lowest clear local minimum from 390 to 750 nm, and its place is only rough.", "The lowest plasmon is taken as the first energy at which ε₁ rises through zero with an ε₂ under 2, or under 5 if that zero is sharp. The strongest peak of energy loss can lie far higher. Over 8 eV ε₁ often grazes zero, so the plasmon can be many eV wide, and another zero could have counted. Its energy hasn't been tested against measurement."], "values": {"unscreened_plasma_energy_of_free_electrons_eV": 4.74, "least_unscreened_plasma_energy_over_polarisations_eV": 3.02, "polarisation_of_plasmon_and_onset": "across c", "lowest_plasmon_eV": 11.72, "interband_onset_eV": null, "reflectance_percent": {"450 nm": 38, "550 nm": 41, "633 nm": 50, "650 nm": 52}, "permittivity_at_633_nm": {"ε1": -2.1, "ε2": 13}, "dip_in_reflectance": {"wavelength_nm": 480, "reflectance_percent": 37}, "interband_ε2": {"0.5 eV": 61, "0.75 eV": 46, "1 eV": 30, "1.25 eV": 22, "1.5 eV": 17, "2 eV": 12, "3 eV": 13, "5 eV": 12}, "plasmonic_quality_−ε1/ε2_at_633_nm": 0.16, "colour_CIELAB": {"L*": 71, "a*": 5, "b*": 5, "C*": 7}, "sunlight_absorbed_by_an_opaque_piece_percent": 42, "daylight_through_a_10_nm_film_percent": 37, "width_of_hyperbolic_range_eV": 0.0, "absorption_of_a_small_sphere_in_water_um2_per_um3": {"400 to 700 nm": 16, "700 to 1350 nm": 6.5}, "mean_interband_ε2_from_800_to_2500_nm": 33}, "structure": {"cell": {"a": 3.297, "c": 15.821}, "sites": [["Mg", "1a", 0, 0, 0], ["Zr", "2g", 0, 0, 0.1924], ["Zr", "2g", 0, 0, 0.3987], ["Rh", "1d", 0.5, 0.5, 0.5], ["Rh", "2h", 0.5, 0.5, 0.1001], ["Rh", "2h", 0.5, 0.5, 0.2961]], "relaxed_in": "r²SCAN", "starting_structure": "a calculated one from the Alexandria database"}, "ground_state": {"method": "r²SCAN", "program": "dft", "energy_above_hull_meV_per_atom": 61, "magnetic_order": "none"}, "notes_on_the_results": {"notes": ["The free electrons' plasma energy is 4.74 eV (5.4 across c and 3.0 along c). The plasmon is given for light polarised across c, where the crystal conducts best. That polarisation's ε₁ first rises through zero at 2.11 eV, but with an ε₂ of 11 that is too damped to count as a plasmon. The lowest zero that is sharp, or has little loss, is the plasmon at 11.72 eV.", "Up to 8 eV, the mean ε₂ of the transitions between bands has a local peak of 18 at 4.1 eV. For light polarised across c, the ε₂ of the transitions between bands is already over 1 at 0.3 eV, the lowest energy that is looked at, so no onset is given. A clear window, in which it stays under 1 just above the plasmon, is looked for only where the plasmon lies under 5 eV.", "Between 0.5 and 5 eV, a small sphere of it in water absorbs with its most prominent peak at 2.12 eV, where its cross-section for each volume is 18 μm² per μm³ and ε is 0.18 + 11i. By 5 eV that cross-section has risen further, to 45. The sphere's plasmon needs ε₁ near −3.5 and a small ε₂.", "From 4.20 eV to 4.26 eV, ε₁ is negative for one polarisation and positive for another. But to count as hyperbolic it has to be larger in size than ε₂ in both, and no such range is 0.05 eV wide. Within that stretch it comes nearest at 4.24 eV, where ε is −0.52 + 18i across c and 0.51 + 18i along c."]}, "run_times": {"this_property": ["r²SCAN single point with independent-particle optics (10 atoms, 507 k-points, 172 bands, k·p interpolation between the k-points): 2.4 min on 4 vCPUs (AMD EPYC)."]}}